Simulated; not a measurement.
{"formula": "SrLaMgTaO6", "space_group": "Pc", "property": "doping limits", "method": {"name": "r²SCAN supercells of the charged native defects, at one k-point, corrected for their size, and set against HSE06's band edges", "program": "VASP 6.6.1, with our DFT code for the band edges and the permittivity, and pydefect 0.10.1 for the correction", "known_error": "Where two crystals' limits differed by 0.75 eV or more, the one with the lower value had reached the higher measured carrier density in 26 of 26 p-type pairs, mostly against three oxides, and 36 of 47 n-type ones, and in wide gaps the limits can be too hopeful by 0.7 eV or more."}, "notes": ["A limit is the Fermi level at which the first of these native defects costs nothing, and says nothing of whether a dopant dissolves or is shallow.", "The remaining notes are on the crystal's structure and ground state.", "In a wide-gap oxide of Ti, V, Nb, Ta, Mo or W, the gap in r²SCAN is typically 0 to 15% below the measured edge of absorption, by our tests."], "structure": {"cell": {"a": 5.629, "b": 5.666, "c": 9.751, "beta": 125.24}, "sites": [["Sr", "2a", 0, 0.2248, 0], ["La", "2a", 0.4856, 0.2854, 0.4982], ["Mg", "2a", 0.2448, 0.248, 0.7501], ["Ta", "2a", 0.7448, 0.247, 0.2497], ["O", "2a", 0.0004, 0.4804, 0.7882], ["O", "2a", 0.068, 0.0427, 0.2914], ["O", "2a", 0.4407, 0.4652, 0.2169], ["O", "2a", 0.5013, 0.0345, 0.7092], ["O", "2a", 0.5651, 0.2691, 0.0067], ["O", "2a", 0.9074, 0.2355, 0.4943]], "relaxed_in": "r²SCAN", "starting_structure": "a calculated one from the Materials Project"}, "values": {"host_band_gap_eV": 5.8, "p_type_limit_above_valence_band_eV": 2.15, "n_type_limit_below_conduction_band_eV": 1.19, "growth_for_these_limits": "the best for each doping"}, "ground_state": {"method": "r²SCAN", "program": "our DFT code", "energy_above_hull_meV_per_atom": 0, "magnetic_order": "none"}, "notes_on_the_results": {"notes": ["The limits are from vacancies of Sr, La, Mg, Ta and O; interstitial Sr, La, Mg, Ta and O; the antisites O on Sr, O on La, O on Mg, O on Ta, Sr on O, La on O, La on Sr, La on Mg, Mg on O, Ta on O, Ta on Sr, Ta on La, Ta on Mg, Sr on La, Sr on Ta, La on Ta, Mg on La and Mg on Ta. Of the sites of O, only three were calculated. Net charges are in brackets, with any spin. With its electrons paired, each is taken at its usual charges, or, if it has none, at growing charges of both signs, up to one that is too great for it, and beyond 4 only as far as its ions' full charges lead. Unpaired electrons are tried where one of those states has a level for them. A listed state needn't be the defect's stable one anywhere in the gap, and at a high charge may include carriers that the host traps beside it. The supercell has 80 atoms, and its images lie 11.3 Å apart. There, at one mean-value k-point, away from Γ, VASP relaxed 202 defect structures with PBEsol, and then, with r²SCAN, each defect's best at each charge that it held. A relaxation stops, often at its first step in the second functional, once it is predicted to gain under 4 meV more in the first or 8 meV in the second, and that gain is counted. One that runs out of steps may have up to 50 meV left. The size correction (after Kumagai and Oba) uses a static permittivity of 23 to 25 by axis.", "Aligned by the mean electrostatic potential, HSE06's valence-band top lies 0.75 eV below r²SCAN's, and its conduction-band bottom 0.41 eV above r²SCAN's, whose gap is 4.65 eV with the supercell's settings. These values leave out spin–orbit coupling, which narrows the ground state's gap by 0.04 eV. HSE06 can make a gap this wide too narrow, and both limits too hopeful. In our tests the limits were up to 0.7 eV too hopeful in main-group oxides and nitrides, and the gaps fell shortest in salts, while those of titanates and a tantalate were about right. The chemical potentials are bounded by the crystal's competing phases, calculated in our DFT code with r²SCAN at 0 K, and by O₂ at 1000 K and 1 bar, with free energies from CODATA and the NIST-JANAF tables. Any lower form of its own formula is ignored.", "p-type limit: 2.15 eV, counted from the valence-band top into the gap. With the Fermi level there, La on Sr (+) costs nothing. This is in the growth that favours p-type doping most, with chemical potentials, counted from the elements at 0 K, of −4.97 eV for Sr, −7.56 eV for La, −4.85 eV for Mg, −10.06 eV for Ta and −1.10 eV for O, in equilibrium with O₂ gas at 1000 K and 1 bar, solid Sr₃MgTa₂O₉ from our own calculations, solid La₂O₃ from the Materials Project and solid MgO from the Materials Project. The limit depends on how stable solid Sr₃MgTa₂O₉ really is, for which only a predicted structure was used.", "In that growth, with the Fermi level at the valence-band top, the formation energies, in the order in which the donors would pin it, are −2.15 eV for La on Sr (+), −5.15 eV for Ta on Mg (3+), −2.20 eV for the O vacancy (2+), −1.94 eV for Mg on O (4+), −1.42 eV for Ta on Sr (3+), −1.67 eV for La on O (5+), −0.55 eV for Ta on Mg (2+, spin 1/2), −0.77 eV for interstitial Ta (5+), −0.42 eV for Sr on O (4+), −0.01 eV for La on Mg (+), 0.08 eV for interstitial Mg (2+), 0.09 eV for Ta on La (2+), 1.72 eV for Ta on O (6+, spin 1/2), 1.78 eV for La on O (4+, spin 1/2), 1.47 eV for Mg on O (3+, spin 1/2), 2.15 eV for interstitial Ta (4+, spin 1/2), 1.88 eV for interstitial La (3+), 3.27 eV for Ta on O (5+), 2.11 eV for interstitial Sr (3+, spin 1/2), 3.65 eV for Sr on O (3+, spin 1/2), 1.34 eV for the O vacancy (+, spin 1/2), 2.69 eV for interstitial Sr (2+), 2.83 eV for Ta on Sr (2+, spin 1/2), 6.22 eV for Ta on O (4+, spin 1/2), 4.67 eV for O on Ta (3+, spin 1), 3.98 eV for O on Mg (2+), 7.07 eV for La on O (3+), 4.99 eV for O on Sr (2+, spin 1), 5.19 eV for Mg on O (2+), 5.70 eV for O on Ta (2+, spin 1/2), 6.22 eV for interstitial La (2+, spin 1/2), 9.75 eV for Ta on O (3+), 8.07 eV for Sr on O (2+), 4.56 eV for Ta on La (+, spin 1/2), 4.78 eV for O on Mg (+, spin 1/2), 11.27 eV for La on O (2+, spin 1/2), 5.74 eV for O on Sr (+, spin 1/2), 13.56 eV for Ta on O (2+, spin 1/2), 7.30 eV for O on Ta (+, spin 1), 15.81 eV for La on O (+) and 17.90 eV for Ta on O (+). For Ta on O (7+) there is only a rough estimate from PBEsol, by which it would pin the Fermi level later. La on Sr (+) has 8 O at 2.42 to 2.78 Å, where Sr had 8 O at 2.50 to 2.83 Å.", "n-type limit: 1.19 eV, counted from the conduction-band bottom into the gap. With the Fermi level there, Sr on La (−) costs nothing. This is in the growth that favours n-type doping most, with chemical potentials, counted from the elements at 0 K, of −2.29 eV for Sr, −2.51 eV for La, −1.30 eV for Mg, 0.00 eV for Ta and −4.65 eV for O, in equilibrium with elemental Ta, solid La₃Mg₂TaO₉ from the Materials Project, solid La₃TaO₇ from the Materials Project and solid LaTaO₄ from the Materials Project.", "In that growth, with the Fermi level at the conduction-band bottom, the formation energies, in the order in which the acceptors would pin it, are −1.19 eV for Sr on La (−), −3.03 eV for the La vacancy (3−), −1.79 eV for the Sr vacancy (2−), −2.57 eV for Mg on Ta (3−), −2.49 eV for the Ta vacancy (5−), −0.89 eV for the Mg vacancy (2−), −1.68 eV for O on La (5−), −1.15 eV for O on Sr (4−), −0.64 eV for O on Ta (7−), 0.00 eV for Mg on La (−), 0.22 eV for interstitial O (2−), 0.56 eV for O on La (4−, spin 1/2), 1.36 eV for the Ta vacancy (4−, spin 1/2), 1.50 eV for Sr on Ta (3−), 1.51 eV for O on Sr (3−, spin 1/2), 3.51 eV for O on Ta (5−), 3.00 eV for O on Mg (4−), 1.52 eV for La on Ta (2−), 1.63 eV for Mg on Ta (2−, spin 1/2), 2.76 eV for O on La (3−), 2.79 eV for O on Mg (3−, spin 1/2), 6.71 eV for O on Ta (4−, spin 1/2), 3.87 eV for O on Sr (2−), 9.10 eV for Mg on O (4−), 7.35 eV for Ta on O (3−), 5.12 eV for O on Mg (2−), 10.40 eV for Sr on O (4−), 5.35 eV for Sr on Ta (2−, spin 1/2), 8.05 eV for Mg on O (3−, spin 1/2), 3.22 eV for interstitial O (−, spin 1/2), 6.49 eV for O on La (2−, spin 1/2), 10.37 eV for Sr on O (3−, spin 1/2), 10.40 eV for O on Ta (3−), 6.99 eV for Mg on O (2−), 10.89 eV for La on O (3−), 8.09 eV for Ta on O (2−, spin 1/2), 10.40 eV for La on O (2−, spin 1/2), 10.79 eV for Sr on O (2−), 5.56 eV for La on Ta (−, spin 1/2), 13.84 eV for O on Ta (2−, spin 1/2), 8.21 eV for O on Sr (−, spin 1/2), 8.67 eV for Ta on O (−), 9.42 eV for O on Mg (−, spin 1/2), 10.37 eV for O on La (−), 11.13 eV for La on O (−), 11.48 eV for Sr on O (−, spin 1/2) and 17.82 eV for O on Ta (−, spin 1). Where a defect costs more at a greater charge, by these energies it never takes that charge with the Fermi level in the gap. For O on Ta (6−) there is only a rough estimate from PBEsol, by which it would pin the Fermi level later. Sr on La (−) has 8 O at 2.50 to 2.90 Å, where La had 8 O at 2.41 to 2.86 Å.", "Interstitial La (4+), O on Sr (4+), O on Sr (3+), O on La (+), O on La (3+), O on La (2+), O on Mg (4+), O on Mg (3+) and O on Ta (4+) are left out, since each doesn't hold that charge here, and takes electrons from the valence band or from distant atoms. Mg on O (−) is left out, since it doesn't hold that charge here, and gives electrons to the conduction band or to distant atoms. Whether a defect holds a charge was tested only in PBEsol or r²SCAN, so a state that is left out might be held with the Fermi level between r²SCAN's band edge and HSE06's. One of the runs for each of O on Sr (4−), O on Mg (4−) and O on Ta (7−) gave no usable energy, so a cheaper form may have been missed. A hole or an electron in a wide orbital that is made of a band's own states is taken to move with that band's edge from r²SCAN to HSE06. The formation energies above include that change, which is 0.81 eV for La on O (3−), 1.62 eV for Mg on O (4−) and 0.81 eV for Mg on O (3−, spin 1/2)."]}, "run_times": {"this_property": ["Our DFT code, r²SCAN single point (20 atoms, 36 k-points): 13 s on 4 vCPUs (Intel Xeon).", "Our DFT code, HSE06 single point with band energies (20 atoms, 24 k-points, bands at 2 k-points): 91 s on 16 vCPUs (AMD EPYC).", "Our DFT code, r²SCAN single point with band energies (20 atoms, 80 k-points, bands at 4 k-points): 25 s on 4 vCPUs (Intel Xeon).", "Our DFT code, r²SCAN DFPT Γ-point phonons, permittivity and Born charges with their ground state (20 atoms, 36 k-points, further k-points of its own for the field's response): 65 s on 16 vCPUs (AMD EPYC).", "pydefect, finite-size charge corrections, 297 runs: 1 to 4 s each on 4 vCPUs, summing to 11 min.", "Its runs, timed or not, include those on the perfect crystal, and any on an element, but not those behind its hull of competing phases."]}}